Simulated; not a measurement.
{"formula": "La2Mo2O9", "space_group": "P1", "property": "dielectric response", "method": {"name": "r²SCAN perturbation theory, at 0 K", "program": "dft", "known_error": "In our tests against measurements, in r²SCAN, electronic permittivities under 5, in transition metals' compounds, were typically 10% off (4 crystals), and static ones from 20 to 40 were 16% off (20, mostly measured at room temperature)."}, "notes": ["The indices and the reflectance, at normal incidence, hold well below the gap and above the vibrations, and the polarisability is by Clausius and Mossotti's relation. A single permittivity is a mean over directions, and the single index and the reflectance follow from the mean electronic permittivity. The principal indices are listed lowest first, and the birefringence is their spread.", "Tensors have x along a and y in the plane of a and b, and a Born tensor is that of the atom at its site's listed position, with a row for each direction of the field. An element's sites are numbered in the structure's order.", "The listed frequencies are harmonic, at Γ and transverse, with each degenerate set given once. Stability away from Γ wasn't calculated.", "The static permittivity is for a cell that keeps its shape, so it leaves out any part from a piezoelectric strain.", "The remaining notes are on the crystal's structure and ground state.", "In a wide-gap oxide of Ti, V, Nb, Ta, Mo or W, the gap in r²SCAN is typically 0 to 15% below the measured edge of absorption, by our tests."], "values": {"static_permittivity": 20.6, "electronic_permittivity": 4.28, "ionic_permittivity": 16.3, "refractive_index": 2.07, "principal_refractive_indices": [2.026, 2.059, 2.123], "birefringence": 0.097, "reflectance_below_the_gap": 0.121, "electronic_polarisability_Å3_per_formula_unit": 23.4, "static_permittivity_tensor": [[20.6, 0.4, -3.3], [0.4, 18.1, -1.2], [-3.3, -1.2, 23.0]], "electronic_permittivity_tensor": [[4.26, 0.03, -0.15], [0.03, 4.18, 0.09], [-0.15, 0.09, 4.4]], "born_charges_e": [{"site": "La1", "mean": 4.7, "tensor": [[4.52, 0.2, -0.35], [0.7, 5.02, -0.55], [0.09, -0.03, 4.55]]}, {"site": "La2", "mean": 4.82, "tensor": [[5.1, -0.38, -0.38], [-0.99, 3.9, 0.64], [-0.47, 0.91, 5.46]]}, {"site": "La3", "mean": 4.62, "tensor": [[4.76, 0.8, 0.31], [0.36, 4.64, 0.01], [-0.43, -0.41, 4.45]]}, {"site": "La4", "mean": 4.71, "tensor": [[4.84, 0.08, 0.26], [0.14, 4.82, 0.47], [0.2, -0.26, 4.47]]}, {"site": "Mo1", "mean": 5.47, "tensor": [[5.31, 0.61, -1.01], [0.6, 4.98, -0.43], [-1.11, -0.42, 6.11]]}, {"site": "Mo2", "mean": 5.48, "tensor": [[5.28, -0.85, -0.38], [-1.12, 5.3, 0.85], [-0.68, 0.76, 5.87]]}, {"site": "Mo3", "mean": 4.15, "tensor": [[4.25, -0.43, -0.54], [0.57, 4.09, 0.17], [-0.04, 0.65, 4.1]]}, {"site": "Mo4", "mean": 4.63, "tensor": [[4.46, 0.28, 0.19], [-0.12, 4.34, 0.04], [0.48, 0.39, 5.1]]}, {"site": "O1", "mean": -2.0, "tensor": [[-0.99, -0.25, 0.34], [-0.2, -1.66, 1.09], [0.17, 1.2, -3.35]]}, {"site": "O2", "mean": -2.16, "tensor": [[-2.24, 1.07, 0.69], [1.22, -3.14, -0.19], [0.58, -0.3, -1.11]]}, {"site": "O3", "mean": -2.63, "tensor": [[-2.19, -0.43, 0.72], [-0.46, -2.45, 0.53], [0.76, 0.83, -3.26]]}, {"site": "O4", "mean": -2.35, "tensor": [[-1.29, -0.93, 0.04], [-0.97, -2.92, -0.28], [0.1, -0.37, -2.83]]}, {"site": "O5", "mean": -1.92, "tensor": [[-3.05, -0.22, -1.25], [-0.13, -1.01, -0.15], [-1.37, -0.13, -1.69]]}, {"site": "O6", "mean": -2.5, "tensor": [[-2.06, -0.78, 0.96], [-0.86, -2.14, 0.4], [0.84, 0.27, -3.3]]}, {"site": "O7", "mean": -2.19, "tensor": [[-2.95, -0.07, -1.07], [-0.01, -1.14, -0.64], [-0.92, -0.7, -2.48]]}, {"site": "O8", "mean": -2.4, "tensor": [[-2.59, 1.36, 1.32], [1.54, -2.15, -1.47], [1.63, -1.5, -2.46]]}, {"site": "O9", "mean": -1.97, "tensor": [[-3.6, -0.41, -1.23], [-0.4, -0.79, 0.09], [-1.06, 0.06, -1.51]]}, {"site": "O10", "mean": -1.78, "tensor": [[-1.55, -0.81, 0.26], [-0.91, -2.76, 0.51], [0.2, 0.42, -1.02]]}, {"site": "O11", "mean": -1.85, "tensor": [[-1.69, 0.49, -0.42], [0.24, -1.67, 0.6], [-0.25, 0.6, -2.17]]}, {"site": "O12", "mean": -2.16, "tensor": [[-1.46, 0.81, -0.6], [0.75, -2.25, 0.84], [-0.52, 1.02, -2.76]]}, {"site": "O13", "mean": -2.75, "tensor": [[-2.52, 0.27, 0.15], [0.6, -2.82, -0.41], [0.18, -0.58, -2.9]]}, {"site": "O14", "mean": -2.1, "tensor": [[-2.18, -0.89, 0.76], [-1.07, -2.97, 0.25], [0.64, 0.39, -1.15]]}, {"site": "O15", "mean": -1.87, "tensor": [[-1.0, 0.04, -0.25], [-0.06, -1.83, -1.07], [-0.37, -1.12, -2.78]]}, {"site": "O16", "mean": -2.1, "tensor": [[-2.57, 0.09, 0.95], [0.1, -1.02, -0.33], [1.0, -0.56, -2.7]]}, {"site": "O17", "mean": -1.87, "tensor": [[-3.38, 0.45, 0.93], [0.33, -1.02, -0.2], [0.82, -0.23, -1.22]]}, {"site": "O18", "mean": -1.98, "tensor": [[-1.21, -0.13, -0.4], [0.15, -3.32, -0.76], [-0.48, -0.88, -1.41]]}], "infrared_active_frequencies_cm-1": [47, 58, 75, 80, 81, 84, 89, 92, 99, 103, 109, 111, 121, 124, 131, 135, 140, 145, 152, 155, 159, 161, 167, 172, 185, 188, 190, 195, 198, 203, 210, 217, 227, 244, 247, 267, 273, 287, 297, 309, 310, 328, 338, 339, 349, 354, 360, 368, 376, 380, 387, 393, 400, 412, 449, 487, 506, 522, 559, 581, 665, 680, 696, 743, 782, 815, 825, 830, 850, 852, 864, 878, 889, 934, 951], "permittivity_that_each_adds": [0.79, 0.06, 0.36, 1.33, 0.29, 0.97, 0.48, 0.19, 0.98, 0.56, 0.79, 0.23, 0.46, 0.43, 0.32, 0.26, 0.39, 0.92, 0.67, 0.35, 0.14, 0.52, 0.13, 0.7, 0.11, 0.06, 0.1, 0.02, 0.07, 0.2, 0.03, 0.06, 0.02, 0.1, 0.01, 0.01, 0.04, 0.12, 0.04, 0.27, 0.01, 0.1, 0.14, 0.08, 0.05, 0.02, 0.17, 0.01, 0.15, 0.05, 0.08, 0.09, 0.06, 0.03, 0.04, 0.05, 0.08, 0.23, 0.06, 0.16, 0.17, 0.12, 0.07, 0.11, 0.11, 0.04, 0.05, 0.11, 0.06, 0.04, 0.03, 0.02, 0.06, 0.01, 0.0], "other_optical_frequencies_cm-1": [], "highest_polar_longitudinal_frequency_cm-1": 956}, "structure": {"cell": {"a": 7.177, "b": 7.218, "c": 7.234, "alpha": 92.16, "beta": 91.44, "gamma": 90.25}, "sites": [["La", "1a", 0, 0, 0], ["La", "1a", 0.1788, 0.3116, 0.5004], ["La", "1a", 0.5089, 0.7889, 0.7454], ["La", "1a", 0.7367, 0.5184, 0.1749], ["Mo", "1a", 0.1838, 0.4555, 0.9768], ["Mo", "1a", 0.54, 0.9807, 0.1941], ["Mo", "1a", 0.6447, 0.3268, 0.638], ["Mo", "1a", 0.986, 0.8391, 0.5221], ["O", "1a", 0.0073, 0.9789, 0.3311], ["O", "1a", 0.0354, 0.6508, 0.0186], ["O", "1a", 0.057, 0.3222, 0.1623], ["O", "1a", 0.1034, 0.249, 0.8216], ["O", "1a", 0.1936, 0.8891, 0.6456], ["O", "1a", 0.2786, 0.5353, 0.7508], ["O", "1a", 0.3507, 0.9228, 0.0248], ["O", "1a", 0.3937, 0.1151, 0.3419], ["O", "1a", 0.3989, 0.4774, 0.0993], ["O", "1a", 0.5012, 0.1459, 0.7082], ["O", "1a", 0.5233, 0.4684, 0.4791], ["O", "1a", 0.6243, 0.8214, 0.3707], ["O", "1a", 0.6901, 0.8085, 0.0246], ["O", "1a", 0.6962, 0.1609, 0.1262], ["O", "1a", 0.7061, 0.4787, 0.8285], ["O", "1a", 0.8261, 0.9038, 0.697], ["O", "1a", 0.8424, 0.2508, 0.5217], ["O", "1a", 0.974, 0.6017, 0.4476]], "relaxed_in": "r²SCAN", "starting_structure": "a calculated one from the Alexandria database"}, "ground_state": {"method": "r²SCAN", "program": "dft", "energy_above_hull_meV_per_atom": 22, "magnetic_order": "none"}, "notes_on_the_results": {"notes": ["Of the 16.3 that the ions add to the mean permittivity, 1.33 comes from the vibration at 80 cm⁻¹ (kinetic energy 63% La, 23% O and 14% Mo). The lowest vibration that adds 0.1 or more is at 47 cm⁻¹ (38% Mo, 35% La and 27% O), and adds 0.79. The polar vibrations' mean frequency, weighted by what each adds and taken over inverse squares, is 106 cm⁻¹.", "The lowest optical vibration's kinetic energy is 38% Mo, 35% La and 27% O, and the highest one's 98% O.", "The remaining notes are on the crystal's structure and ground state.", "Another structure of this formula, one built by analogy in space group P-1, lies 22 meV per atom below the crystal."]}, "run_times": {"this_property": ["r²SCAN DFPT Γ-point phonons, permittivity and Born charges with their ground state (26 atoms, 36 k-points, further k-points of its own for the field's response): 3.6 min on 16 vCPUs (Intel Xeon)."]}}